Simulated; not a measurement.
{"formula": "VPO4", "space_group": "P6_3mc", "property": "band gap", "method": {"name": "HSE06, without phonons or spin–orbit coupling", "program": "dft", "known_error": "In our tests on seven magnetic oxides of Ti or V, HSE06's gap was 0.9 to 2.2 eV wider than the measured one."}, "notes": ["Whether the gap is direct is judged in the zone of the magnetic cell, which is twice as large as the crystal's primitive cell and folds its bands.", "Excitations within a partly filled d shell can absorb light far below this gap.", "The remaining notes are on the crystal's structure and ground state.", "r²SCAN+U can choose the wrong magnetic order, or give one to a crystal that really has none."], "values": {"band_gap_eV": 3.66, "gap_type": "indirect, but nearly direct", "least_direct_gap_eV": 3.69, "sizes_of_the_largest_moments_within_atomic_spheres_μB": {"V": 1.46}}, "measured": ["Measured on VPO4 (Cmcm): ordered moment 0.8 μB (for V, 2 K, neutron powder diffraction).", "Measured on VPO4 (Cmcm): ordered moment 0.8 μB (for V, at 2 K, by neutron diffraction, on a powder)."], "structure": {"cell": {"a": 5.55, "c": 9.045}, "sites": [["V", "2b", "1/3", "2/3", 0], ["P", "2b", "1/3", "2/3", 0.3754], ["O", "2b", "1/3", "2/3", 0.2069], ["O", "6c", 0.4829, 0.5171, 0.4316]], "relaxed_in": "r²SCAN+U (U = 1 eV on V)", "starting_structure": "a calculated one from the Open Quantum Materials Database"}, "ground_state": {"method": "r²SCAN+U", "program": "dft", "energy_above_hull_meV_per_atom": 157, "band_gap_eV": 2.17, "magnetic_order": "antiferromagnetic"}, "notes_on_the_results": {"notes": ["The remaining notes are on the crystal's structure and ground state.", "The crystal lies 157 meV per atom above another structure of this formula, a measured one (COD 8103857) in space group Cmcm."]}, "run_times": {"this_property": ["HSE06 single point with band energies (24 atoms, 16 k-points, bands at 1 k-point, spin-polarised): 89 s on 16 vCPUs (Intel Xeon)."]}}